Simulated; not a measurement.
{"material": "amorphous Si₃N₄ on AlGaAs₂", "family": "amorphous insulators on silicon, germanium and other cubic channels", "design": {"channel": "AlGaAs2", "host": "Si", "guest": null, "share": 0.1, "nitrogen": 1}, "what": "one periodic stack of amorphous Si₃N₄ and AlGaAs₂(001), with two interfaces", "formula": "Al24Ga24As40N108Si75", "method": "A stack is periodic, with two abrupt interfaces on AlGaAs₂(001), and has no native oxide, interlayer, hydrogen or fixed charge. Both of the channel's faces end in Al and Ga. The insulator has just enough extra anions to take the electrons of the faces' cut bonds. The channel is an unstrained, ordered cell of eight atoms, and not a random alloy. The insulator was melted and quenched between the faces by the learned potential PET-MAD, with every mass set to 25 u, under restraints that keep the channel whole, its back bonds free of anions, the anions apart and the film unpolarised. Then r²SCAN relaxed it for up to about eight steps at one k-point, with the channel's inner planes held, and lined up the two sides by the potentials at their atoms. The insulator's edges are medians over 4 cells of the glass alone, which PET-MAD quenched and r²SCAN relaxed. They are from PBE0 with 1/ε∞ of exact exchange, in one snapshot of PET-MAD's zero-point and 300 K vibrations. The channel's edges are HSE06's at r²SCAN's lattice, with the valence edge raised as spin–orbit coupling raises r²SCAN's. The code is our DFT code, but for the channel's lattice and spin–orbit shift and the glass's ε∞, which are VASP's.", "check_against_measurements": {"summary": "This method failed its check, against internal photoemission from one group on 12 channels and photoemission from seven groups on silicon. Between channels, a change in the insulator's conduction edge over the channel's valence edge was 0.68 eV off (root mean square), where 0.5 was allowed and predicting no change gives 0.70. A change of insulator was 0.69 eV off for electrons, against 0.64, and 0.87 for holes, against 0.92. Without silica, both were about twice as far off as predicting no change. Against internal photoemission, the conduction edges of insulators other than silica lay 0.5 eV too low on silicon, on average, and 0.5 eV too high on germanium. Barriers for holes were 0.7 eV too high on average, and Al₂O₃'s and HfO₂'s on silicon 0.9 to 2.3 eV too high. Nine of the alloy channels weren't compared, SiGe among them. The channel's gap, which the barrier for electrons subtracts, is unchecked, as are the density, the permittivity and the bonds.", "properties": {}}, "caveats": ["The potential feels no long-range field, and it sets where the ions near the interface end up, and so the interface's dipole. Melting eight pairs again in r²SCAN moved their mean barriers by up to 0.7 eV, and the standard errors leave that out.", "A stack has a gap if r²SCAN gives it over 0.3 eV at its one k-point. The others are averaged in, and the mean is unsound if they are the majority.", "By our own rule, a cell is partly crystallised if its cations' strongest Bragg peak is over half a perfect crystal's. Glassy ones have 0.15 to 0.4 of it, and some lie between.", "The hybrid's gaps of these glasses can miss those of real films by about 2 eV either way. Silica's is 9.9 eV against a measured 8.9 (Afanas'ev and Stesmans, 2000)."], "this_stack": {"electron_barrier_ev": null, "hole_barrier_ev": null, "r2scan_gap_at_one_k_point_ev": 0.126}, "mean_of_all_stacks": {"electron_barrier_ev": null, "hole_barrier_ev": null, "percent_with_a_gap": 30.0}, "partly_crystallised": false, "strongest_bragg_peak_of_the_cations": 0.137, "mean_atom_of_the_channel_faces": {"bonds_to_insulator_anions": 1.875, "bonds_to_insulator_cations": 0.25, "bonds_along_the_face": 0.0, "share_with_under_four_bonds": 0.188}, "largest_force_left_ev_angstrom": 0.021, "quench_ps": 13.8, "structure_from_learned_potential": {"lattice_angstrom": [[11.347, 0.0, 0.0], [0.0, 11.347, 0.0], [0.0, 0.0, 32.623]], "sites_fractional": [["Al", 0.9849, 0.9608, 0.4319], ["Ga", 0.2853, 0.2827, 0.4417], ["Al", 0.0495, 0.5296, 0.4443], ["Ga", 0.2394, 0.7581, 0.4262], ["Al", 0.4518, 0.9778, 0.4358], ["Ga", 0.7371, 0.255, 0.4263], ["Al", 0.4606, 0.5269, 0.4402], ["Ga", 0.777, 0.7414, 0.4449], ["As", 0.135, 0.3797, 0.3966], ["As", 0.3738, 0.1307, 0.3902], ["As", 0.1211, 0.8799, 0.3802], ["As", 0.3687, 0.6296, 0.3852], ["As", 0.6059, 0.3905, 0.3932], ["As", 0.876, 0.1193, 0.3912], ["As", 0.6268, 0.8712, 0.3994], ["As", 0.88, 0.6067, 0.3962], ["Al", 0.0041, 0.2519, 0.3501], ["Ga", 0.2536, 0.0079, 0.3457], ["Al", 0.9921, 0.7403, 0.3483], ["Ga", 0.2486, 0.4964, 0.3469], ["Al", 0.5008, 0.2515, 0.3481], ["Ga", 0.7451, 0.9913, 0.3501], ["Al", 0.5077, 0.7558, 0.3496], ["Ga", 0.7495, 0.4983, 0.35], ["As", 0.1246, 0.125, 0.3044], ["As", 0.3754, 0.375, 0.3044], ["As", 0.1246, 0.625, 0.3044], ["As", 0.3754, 0.875, 0.3044], ["As", 0.6246, 0.125, 0.3044], ["As", 0.8754, 0.375, 0.3044], ["As", 0.6246, 0.625, 0.3044], ["As", 0.8754, 0.875, 0.3044], ["Al", 0.0, 0.0, 0.2609], ["Ga", 0.25, 0.25, 0.2609], ["Al", 0.0, 0.5, 0.2609], ["Ga", 0.25, 0.75, 0.2609], ["Al", 0.5, 0.0, 0.2609], ["Ga", 0.75, 0.25, 0.2609], ["Al", 0.5, 0.5, 0.2609], ["Ga", 0.75, 0.75, 0.2609], ["As", 0.1246, 0.375, 0.2174], ["As", 0.3754, 0.125, 0.2174], ["As", 0.1246, 0.875, 0.2174], ["As", 0.3754, 0.625, 0.2174], ["As", 0.6246, 0.375, 0.2174], ["As", 0.8754, 0.125, 0.2174], ["As", 0.6246, 0.875, 0.2174], ["As", 0.8754, 0.625, 0.2174], ["Al", 0.0, 0.25, 0.1739], ["Ga", 0.25, 0.0, 0.1739], ["Al", 0.0, 0.75, 0.1739], ["Ga", 0.25, 0.5, 0.1739], ["Al", 0.5, 0.25, 0.1739], ["Ga", 0.75, 0.0, 0.1739], ["Al", 0.5, 0.75, 0.1739], ["Ga", 0.75, 0.5, 0.1739], ["As", 0.1246, 0.125, 0.1304], ["As", 0.3754, 0.375, 0.1304], ["As", 0.1246, 0.625, 0.1304], ["As", 0.3754, 0.875, 0.1304], ["As", 0.6246, 0.125, 0.1304], ["As", 0.8754, 0.375, 0.1304], ["As", 0.6246, 0.625, 0.1304], ["As", 0.8754, 0.875, 0.1304], ["Al", 0.0119, 0.9886, 0.0861], ["Ga", 0.2582, 0.2383, 0.0848], ["Al", 0.0031, 0.4989, 0.0873], ["Ga", 0.2481, 0.7619, 0.0821], ["Al", 0.5009, 0.9952, 0.0865], ["Ga", 0.7464, 0.2524, 0.0891], ["Al", 0.4979, 0.5049, 0.0891], ["Ga", 0.7492, 0.7554, 0.0857], ["As", 0.1258, 0.3608, 0.044], ["As", 0.395, 0.1202, 0.0373], ["As", 0.1305, 0.8846, 0.0335], ["As", 0.3955, 0.636, 0.0424], ["As", 0.6108, 0.3763, 0.0469], ["As", 0.886, 0.1286, 0.0535], ["As", 0.6208, 0.8759, 0.0431], ["As", 0.8893, 0.6381, 0.044], ["Al", 0.9621, 0.2704, 0.0039], ["Ga", 0.2853, 0.0266, 0.9796], ["Al", 0.0362, 0.718, 0.9911], ["Ga", 0.2489, 0.5078, 0.0146], ["Al", 0.545, 0.2276, 0.9941], ["Ga", 0.7526, 0.0299, 0.0079], ["Al", 0.5272, 0.7406, 0.9893], ["Ga", 0.7732, 0.482, 0.0188], ["N", 0.7957, 0.9539, 0.8245], ["Si", 0.957, 0.5682, 0.6796], ["N", 0.9323, 0.41, 0.8571], ["N", 0.5649, 0.8657, 0.6123], ["N", 0.1209, 0.8829, 0.7129], ["N", 0.0013, 0.1339, 0.4968], ["Si", 0.1432, 0.0541, 0.4951], ["N", 0.5894, 0.6613, 0.5659], ["Si", 0.2549, 0.7686, 0.8396], ["N", 0.7155, 0.1718, 0.814], ["Si", 0.6459, 0.3062, 0.8168], ["N", 0.7757, 0.874, 0.9051], ["N", 0.8296, 0.8432, 0.7542], ["Si", 0.8654, 0.0854, 0.6253], ["Si", 0.6265, 0.061, 0.7094], ["Si", 0.6191, 0.9764, 0.6418], ["N", 0.3061, 0.9084, 0.5939], ["Si", 0.6195, 0.6017, 0.5177], ["Si", 0.1038, 0.0818, 0.8206], ["Si", 0.4629, 0.3929, 0.7665], ["N", 0.2762, 0.9131, 0.9348], ["N", 0.9173, 0.4888, 0.6388], ["Si", 0.5219, 0.8005, 0.834], ["Si", 0.4599, 0.5972, 0.5847], ["N", 0.7853, 0.5677, 0.8912], ["Si", 0.1804, 0.9899, 0.5959], ["Si", 0.0107, 0.1155, 0.5488], ["N", 0.3106, 0.4482, 0.947], ["Si", 0.0457, 0.6489, 0.8091], ["Si", 0.2335, 0.5268, 0.5775], ["N", 0.3888, 0.2869, 0.5343], ["Si", 0.8982, 0.3536, 0.724], ["N", 0.189, 0.6048, 0.7319], ["Si", 0.1056, 0.4902, 0.7503], ["Si", 0.5066, 0.2254, 0.6456], ["Si", 0.7804, 0.2593, 0.9592], ["N", 0.3869, 0.7151, 0.7157], ["Si", 0.158, 0.935, 0.9013], ["N", 0.7319, 0.4174, 0.8316], ["N", 0.6451, 0.7339, 0.7257], ["Si", 0.8844, 0.1157, 0.7105], ["N", 0.0273, 0.736, 0.7645], ["Si", 0.2799, 0.3866, 0.6345], ["Si", 0.4372, 0.844, 0.5832], ["N", 0.5548, 0.5042, 0.9131], ["N", 0.1463, 0.3264, 0.6532], ["N", 0.013, 0.5154, 0.7892], ["N", 0.3926, 0.7941, 0.8631], ["Si", 0.8637, 0.696, 0.7555], ["Si", 0.0637, 0.2309, 0.6228], ["N", 0.9075, 0.8375, 0.4547], ["N", 0.5724, 0.2531, 0.5969], ["N", 0.3476, 0.4768, 0.6739], ["Si", 0.6674, 0.7592, 0.5965], ["Si", 0.5805, 0.3472, 0.9074], ["Si", 0.0469, 0.7009, 0.8929], ["N", 0.0566, 0.2569, 0.5687], ["N", 0.5408, 0.3121, 0.8565], ["N", 0.3796, 0.4122, 0.4669], ["Si", 0.3246, 0.5713, 0.7143], ["N", 0.3664, 0.2582, 0.6248], ["N", 0.8027, 0.8987, 0.9766], ["N", 0.8813, 0.078, 0.761], ["N", 0.4289, 0.5263, 0.7514], ["Si", 0.8147, 0.5584, 0.6089], ["N", 0.1927, 0.634, 0.8238], ["N", 0.6813, 0.9358, 0.6871], ["N", 0.6634, 0.6875, 0.9575], ["N", 0.2516, 0.8369, 0.788], ["Si", 0.8937, 0.9476, 0.7859], ["Si", 0.0373, 0.7921, 0.4781], ["N", 0.7319, 0.6688, 0.6347], ["N", 0.8648, 0.3334, 0.7736], ["Si", 0.5237, 0.6499, 0.7343], ["N", 0.1084, 0.9291, 0.471], ["N", 0.1193, 0.8727, 0.6261], ["N", 0.4809, 0.0702, 0.4804], ["Si", 0.9964, 0.1327, 0.9226], ["N", 0.7307, 0.1697, 0.7096], ["Si", 0.7666, 0.981, 0.5657], ["N", 0.1388, 0.0356, 0.5486], ["N", 0.2479, 0.156, 0.4828], ["Si", 0.0617, 0.3691, 0.5347], ["N", 0.1632, 0.6624, 0.5881], ["Si", 0.9016, 0.8838, 0.9361], ["N", 0.1496, 0.8066, 0.8751], ["Si", 0.2355, 0.7777, 0.6091], ["N", 0.5097, 0.6386, 0.4817], ["N", 0.1083, 0.4978, 0.5493], ["Si", 0.6831, 0.8398, 0.9467], ["Si", 0.3957, 0.3453, 0.8498], ["N", 0.7284, 0.0374, 0.6148], ["Si", 0.2166, 0.1705, 0.8967], ["N", 0.7435, 0.4225, 0.6024], ["N", 0.9848, 0.755, 0.9376], ["N", 0.9093, 0.1788, 0.9579], ["N", 0.8101, 0.6077, 0.7961], ["Si", 0.4345, 0.2183, 0.5772], ["Si", 0.3885, 0.8155, 0.919], ["N", 0.3517, 0.6646, 0.9316], ["N", 0.9942, 0.7451, 0.5257], ["N", 0.982, 0.2323, 0.711], ["N", 0.6201, 0.9914, 0.7578], ["Si", 0.6657, 0.0278, 0.8069], ["Si", 0.3437, 0.2946, 0.9371], ["N", 0.3555, 0.4897, 0.865], ["N", 0.0445, 0.6784, 0.6704], ["N", 0.1595, 0.3722, 0.833], ["Si", 0.8444, 0.7247, 0.5365], ["N", 0.1473, 0.6059, 0.9841], ["N", 0.7823, 0.3795, 0.6923], ["Si", 0.6645, 0.307, 0.7136], ["N", 0.5119, 0.4827, 0.6141], ["Si", 0.8016, 0.653, 0.8467], ["Si", 0.7976, 0.4195, 0.8789], ["Si", 0.5368, 0.0065, 0.5244], ["Si", 0.1024, 0.7247, 0.7121], ["N", 0.1187, 0.6749, 0.4576], ["N", 0.8408, 0.6198, 0.7104], ["N", 0.0161, 0.3783, 0.4864], ["Si", 0.8319, 0.363, 0.6402], ["N", 0.3627, 0.5334, 0.5494], ["N", 0.6789, 0.0178, 0.5285], ["N", 0.6582, 0.7307, 0.8566], ["N", 0.4292, 0.0823, 0.5553], ["N", 0.1962, 0.1479, 0.7897], ["Si", 0.449, 0.7745, 0.4887], ["N", 0.2553, 0.1702, 0.9493], ["Si", 0.038, 0.6347, 0.5592], ["N", 0.1206, 0.0898, 0.632], ["N", 0.5445, 0.3267, 0.682], ["Si", 0.8708, 0.4562, 0.8062], ["N", 0.0405, 0.9508, 0.8012], ["N", 0.5784, 0.4506, 0.5317], ["Si", 0.6584, 0.613, 0.913], ["Si", 0.7145, 0.88, 0.8593], ["Si", 0.6926, 0.8711, 0.7332], ["N", 0.7479, 0.6682, 0.4998], ["N", 0.9063, 0.047, 0.5757], ["N", 0.0779, 0.2387, 0.9], ["N", 0.5981, 0.3337, 0.7642], ["Si", 0.07, 0.9624, 0.6644], ["N", 0.3243, 0.2635, 0.8849], ["N", 0.3715, 0.8401, 0.4525], ["Si", 0.365, 0.7805, 0.7614], ["Si", 0.2173, 0.5767, 0.941], ["Si", 0.035, 0.3051, 0.8543], ["N", 0.017, 0.9845, 0.9222], ["N", 0.9803, 0.179, 0.8297], ["Si", 0.5012, 0.4671, 0.6654], ["Si", 0.3794, 0.1484, 0.5085], ["N", 0.8447, 0.3705, 0.988], ["N", 0.9537, 0.6928, 0.8502], ["N", 0.4758, 0.8568, 0.5311], ["Si", 0.863, 0.1915, 0.7958], ["N", 0.7895, 0.2773, 0.4772], ["N", 0.0101, 0.4514, 0.711], ["N", 0.5327, 0.0876, 0.6667], ["N", 0.9262, 0.0193, 0.6718], ["Si", 0.4077, 0.5337, 0.9129], ["N", 0.7778, 0.8259, 0.5689], ["N", 0.3699, 0.326, 0.7983], ["N", 0.6828, 0.1619, 0.9802], ["N", 0.8893, 0.6121, 0.5693], ["N", 0.9077, 0.2335, 0.6318], ["Si", 0.2057, 0.509, 0.8546], ["Si", 0.2213, 0.289, 0.7906], ["Si", 0.4249, 0.4233, 0.5172], ["N", 0.7296, 0.3264, 0.9139], ["N", 0.4921, 0.2889, 0.9451], ["Si", 0.1014, 0.3193, 0.7023], ["Si", 0.6068, 0.3966, 0.5829], ["N", 0.1823, 0.049, 0.8677], ["N", 0.1837, 0.3602, 0.7449], ["N", 0.5831, 0.942, 0.8414], ["N", 0.4867, 0.7472, 0.7865], ["Si", 0.1156, 0.8742, 0.766], ["N", 0.3822, 0.712, 0.6054], ["Si", 0.929, 0.2557, 0.4797], ["N", 0.1303, 0.5678, 0.8982], ["N", 0.52, 0.8531, 0.9445], ["N", 0.5822, 0.5596, 0.6943], ["Si", 0.7052, 0.6456, 0.6866]]}, "structure_after_r2scan": {"lattice_angstrom": [[11.347, 0.0, 0.0], [0.0, 11.347, 0.0], [0.0, 0.0, 32.623]], "sites_fractional": [["Al", 0.9823, 0.9588, 0.4306], ["Ga", 0.2807, 0.2845, 0.4433], ["Al", 0.0505, 0.525, 0.4481], ["Ga", 0.2364, 0.7566, 0.4269], ["Al", 0.4419, 0.9806, 0.4376], ["Ga", 0.7343, 0.2562, 0.4265], ["Al", 0.4583, 0.527, 0.441], ["Ga", 0.7689, 0.7418, 0.4465], ["As", 0.1309, 0.379, 0.3959], ["As", 0.3697, 0.1317, 0.39], ["As", 0.1208, 0.878, 0.3797], ["As", 0.3652, 0.6287, 0.3858], ["As", 0.6031, 0.3917, 0.3938], ["As", 0.8726, 0.1182, 0.392], ["As", 0.6225, 0.8701, 0.3998], ["As", 0.8812, 0.6057, 0.3963], ["Al", 0.0008, 0.2493, 0.3502], ["Ga", 0.2529, 0.0067, 0.3453], ["Al", 0.9917, 0.7388, 0.348], ["Ga", 0.2466, 0.4957, 0.3468], ["Al", 0.5, 0.2524, 0.3484], ["Ga", 0.7431, 0.9899, 0.3502], ["Al", 0.5048, 0.7539, 0.3497], ["Ga", 0.748, 0.4976, 0.3502], ["As", 0.1246, 0.125, 0.3044], ["As", 0.3754, 0.375, 0.3044], ["As", 0.1246, 0.625, 0.3044], ["As", 0.3754, 0.875, 0.3044], ["As", 0.6246, 0.125, 0.3044], ["As", 0.8754, 0.375, 0.3044], ["As", 0.6246, 0.625, 0.3044], ["As", 0.8754, 0.875, 0.3044], ["Al", 0.0, 0.0, 0.2609], ["Ga", 0.25, 0.25, 0.2609], ["Al", 0.0, 0.5, 0.2609], ["Ga", 0.25, 0.75, 0.2609], ["Al", 0.5, 0.0, 0.2609], ["Ga", 0.75, 0.25, 0.2609], ["Al", 0.5, 0.5, 0.2609], ["Ga", 0.75, 0.75, 0.2609], ["As", 0.1246, 0.375, 0.2174], ["As", 0.3754, 0.125, 0.2174], ["As", 0.1246, 0.875, 0.2174], ["As", 0.3754, 0.625, 0.2174], ["As", 0.6246, 0.375, 0.2174], ["As", 0.8754, 0.125, 0.2174], ["As", 0.6246, 0.875, 0.2174], ["As", 0.8754, 0.625, 0.2174], ["Al", 0.0, 0.25, 0.1739], ["Ga", 0.25, 0.0, 0.1739], ["Al", 0.0, 0.75, 0.1739], ["Ga", 0.25, 0.5, 0.1739], ["Al", 0.5, 0.25, 0.1739], ["Ga", 0.75, 0.0, 0.1739], ["Al", 0.5, 0.75, 0.1739], ["Ga", 0.75, 0.5, 0.1739], ["As", 0.1246, 0.125, 0.1304], ["As", 0.3754, 0.375, 0.1304], ["As", 0.1246, 0.625, 0.1304], ["As", 0.3754, 0.875, 0.1304], ["As", 0.6246, 0.125, 0.1304], ["As", 0.8754, 0.375, 0.1304], ["As", 0.6246, 0.625, 0.1304], ["As", 0.8754, 0.875, 0.1304], ["Al", 0.0094, 0.9915, 0.0859], ["Ga", 0.2554, 0.2407, 0.0853], ["Al", 0.0009, 0.5007, 0.0869], ["Ga", 0.246, 0.7632, 0.0824], ["Al", 0.4963, 0.9998, 0.0866], ["Ga", 0.7456, 0.2532, 0.0892], ["Al", 0.4963, 0.506, 0.0889], ["Ga", 0.7472, 0.7567, 0.0863], ["As", 0.1215, 0.361, 0.0437], ["As", 0.3872, 0.1228, 0.0372], ["As", 0.1273, 0.8862, 0.0327], ["As", 0.3918, 0.6377, 0.0424], ["As", 0.6078, 0.3749, 0.047], ["As", 0.8828, 0.1297, 0.0523], ["As", 0.6172, 0.8785, 0.044], ["As", 0.8859, 0.6408, 0.0439], ["Al", 0.9582, 0.273, 0.0027], ["Ga", 0.2728, 0.0259, 0.9807], ["Al", 0.0303, 0.7196, 0.9913], ["Ga", 0.2447, 0.5088, 0.0146], ["Al", 0.5384, 0.2277, 0.9948], ["Ga", 0.7454, 0.0311, 0.008], ["Al", 0.5198, 0.7454, 0.9916], ["Ga", 0.7703, 0.4826, 0.0198], ["N", 0.7874, 0.9702, 0.8261], ["Si", 0.9479, 0.5748, 0.6805], ["N", 0.9227, 0.4145, 0.858], ["N", 0.5561, 0.87, 0.613], ["N", 0.1097, 0.8883, 0.7138], ["N", 0.995, 0.1393, 0.4974], ["Si", 0.1343, 0.0562, 0.4962], ["N", 0.5801, 0.6651, 0.5666], ["Si", 0.2474, 0.7721, 0.8399], ["N", 0.7051, 0.1814, 0.8139], ["Si", 0.6355, 0.3146, 0.8173], ["N", 0.7687, 0.865, 0.9037], ["N", 0.8181, 0.8487, 0.7569], ["Si", 0.8557, 0.0902, 0.6261], ["Si", 0.6176, 0.0662, 0.7105], ["Si", 0.6098, 0.9801, 0.6432], ["N", 0.2975, 0.9124, 0.5939], ["Si", 0.6106, 0.6031, 0.5189], ["Si", 0.0935, 0.0871, 0.8212], ["Si", 0.4521, 0.3998, 0.767], ["N", 0.2702, 0.9148, 0.9345], ["N", 0.9075, 0.4942, 0.6399], ["Si", 0.5163, 0.8078, 0.833], ["Si", 0.4505, 0.6005, 0.5857], ["N", 0.7702, 0.5726, 0.8922], ["Si", 0.1719, 0.9941, 0.5971], ["Si", 0.0019, 0.1198, 0.5497], ["N", 0.3018, 0.4495, 0.948], ["Si", 0.0352, 0.6533, 0.81], ["Si", 0.2239, 0.5307, 0.5792], ["N", 0.3756, 0.2898, 0.5355], ["Si", 0.8873, 0.3597, 0.7249], ["N", 0.1782, 0.6101, 0.7325], ["Si", 0.0969, 0.495, 0.7514], ["Si", 0.496, 0.2299, 0.6472], ["Si", 0.7738, 0.2609, 0.9596], ["N", 0.3757, 0.7214, 0.7155], ["Si", 0.1512, 0.9369, 0.9013], ["N", 0.7227, 0.4242, 0.832], ["N", 0.6357, 0.7399, 0.7268], ["Si", 0.8736, 0.1215, 0.7112], ["N", 0.0169, 0.7414, 0.7651], ["Si", 0.2699, 0.3916, 0.6359], ["Si", 0.4288, 0.8479, 0.5842], ["N", 0.545, 0.4992, 0.9173], ["N", 0.1363, 0.3309, 0.6539], ["N", 0.0053, 0.5191, 0.7904], ["N", 0.3863, 0.7967, 0.8628], ["Si", 0.8527, 0.7013, 0.7569], ["Si", 0.0532, 0.2353, 0.624], ["N", 0.9049, 0.832, 0.4518], ["N", 0.5617, 0.2564, 0.5981], ["N", 0.3372, 0.4827, 0.6744], ["Si", 0.6583, 0.7632, 0.5974], ["Si", 0.5706, 0.3431, 0.9085], ["Si", 0.0379, 0.704, 0.8931], ["N", 0.0486, 0.2597, 0.5697], ["N", 0.5312, 0.3172, 0.8572], ["N", 0.3748, 0.4137, 0.4675], ["Si", 0.3135, 0.5774, 0.7149], ["N", 0.3559, 0.2636, 0.6258], ["N", 0.7931, 0.9025, 0.9749], ["N", 0.8716, 0.0853, 0.7614], ["N", 0.4175, 0.533, 0.7518], ["Si", 0.8048, 0.5629, 0.6102], ["N", 0.1845, 0.6377, 0.8239], ["N", 0.6726, 0.9407, 0.6885], ["N", 0.6564, 0.6864, 0.9624], ["N", 0.2399, 0.8424, 0.7887], ["Si", 0.8824, 0.9561, 0.7872], ["Si", 0.0318, 0.7918, 0.4788], ["N", 0.7223, 0.6737, 0.6356], ["N", 0.8564, 0.3393, 0.7744], ["Si", 0.5122, 0.6587, 0.7352], ["N", 0.0986, 0.9308, 0.4718], ["N", 0.1134, 0.8772, 0.6278], ["N", 0.4725, 0.0735, 0.4813], ["Si", 0.9881, 0.1344, 0.9218], ["N", 0.72, 0.176, 0.7095], ["Si", 0.7569, 0.9852, 0.5668], ["N", 0.1294, 0.0384, 0.5494], ["N", 0.2408, 0.1561, 0.4827], ["Si", 0.058, 0.3714, 0.5358], ["N", 0.1549, 0.6678, 0.5884], ["Si", 0.8936, 0.8849, 0.9354], ["N", 0.1406, 0.8095, 0.8747], ["Si", 0.2273, 0.7821, 0.61], ["N", 0.5028, 0.6405, 0.4822], ["N", 0.0972, 0.5008, 0.5518], ["Si", 0.6762, 0.8375, 0.9461], ["Si", 0.3857, 0.3492, 0.8505], ["N", 0.719, 0.04, 0.6157], ["Si", 0.2089, 0.1722, 0.897], ["N", 0.734, 0.4271, 0.6032], ["N", 0.9778, 0.7572, 0.938], ["N", 0.9018, 0.1801, 0.9572], ["N", 0.8037, 0.6094, 0.7967], ["Si", 0.4238, 0.2223, 0.5786], ["Si", 0.3818, 0.8156, 0.9187], ["N", 0.3435, 0.6659, 0.9319], ["N", 0.9847, 0.7454, 0.5257], ["N", 0.9705, 0.2388, 0.7108], ["N", 0.6114, 0.9989, 0.7589], ["Si", 0.655, 0.0378, 0.8084], ["Si", 0.3338, 0.2949, 0.938], ["N", 0.3482, 0.4931, 0.8661], ["N", 0.0373, 0.6834, 0.6706], ["N", 0.1508, 0.3772, 0.8337], ["Si", 0.8351, 0.7275, 0.5375], ["N", 0.1407, 0.6074, 0.985], ["N", 0.7715, 0.3863, 0.6931], ["Si", 0.6541, 0.3134, 0.7147], ["N", 0.5026, 0.4862, 0.6149], ["Si", 0.7861, 0.6599, 0.8471], ["Si", 0.7872, 0.4235, 0.8792], ["Si", 0.5285, 0.0102, 0.5255], ["Si", 0.0916, 0.7295, 0.7132], ["N", 0.114, 0.6745, 0.4581], ["N", 0.8322, 0.6286, 0.7108], ["N", 0.0231, 0.3821, 0.486], ["Si", 0.8221, 0.3684, 0.6413], ["N", 0.3518, 0.5369, 0.5502], ["N", 0.6711, 0.0236, 0.529], ["N", 0.6564, 0.7456, 0.847], ["N", 0.4216, 0.0864, 0.5562], ["N", 0.1846, 0.1538, 0.7898], ["Si", 0.4427, 0.7761, 0.4898], ["N", 0.2468, 0.1699, 0.9495], ["Si", 0.0282, 0.638, 0.5607], ["N", 0.1101, 0.0935, 0.6328], ["N", 0.5335, 0.332, 0.6831], ["Si", 0.863, 0.4616, 0.8071], ["N", 0.0293, 0.9573, 0.8017], ["N", 0.568, 0.4533, 0.533], ["Si", 0.657, 0.5931, 0.924], ["Si", 0.7069, 0.8865, 0.8582], ["Si", 0.6826, 0.8771, 0.735], ["N", 0.7395, 0.6696, 0.5004], ["N", 0.8954, 0.0531, 0.5761], ["N", 0.0711, 0.241, 0.9001], ["N", 0.5882, 0.3422, 0.7646], ["Si", 0.06, 0.9661, 0.6657], ["N", 0.3154, 0.2666, 0.8855], ["N", 0.3665, 0.8413, 0.4529], ["Si", 0.3514, 0.7865, 0.7612], ["Si", 0.2085, 0.5796, 0.9415], ["Si", 0.0268, 0.3105, 0.8556], ["N", 0.0087, 0.9858, 0.9211], ["N", 0.971, 0.1851, 0.8305], ["Si", 0.4912, 0.4727, 0.6664], ["Si", 0.3708, 0.1508, 0.5098], ["N", 0.8406, 0.3733, 0.9873], ["N", 0.9421, 0.6957, 0.8511], ["N", 0.469, 0.8599, 0.5317], ["Si", 0.8532, 0.1981, 0.7968], ["N", 0.7929, 0.2964, 0.4751], ["N", 0.0003, 0.4571, 0.7119], ["N", 0.5232, 0.0916, 0.6677], ["N", 0.9161, 0.0245, 0.6724], ["Si", 0.3992, 0.5345, 0.9145], ["N", 0.7677, 0.83, 0.569], ["N", 0.3605, 0.3307, 0.7988], ["N", 0.6759, 0.1635, 0.9801], ["N", 0.8795, 0.6163, 0.5704], ["N", 0.8972, 0.2386, 0.632], ["Si", 0.1981, 0.5141, 0.8553], ["Si", 0.2119, 0.2947, 0.7913], ["Si", 0.4149, 0.4257, 0.5187], ["N", 0.7207, 0.3283, 0.9141], ["N", 0.4819, 0.2846, 0.9458], ["Si", 0.09, 0.3256, 0.7032], ["Si", 0.5973, 0.3994, 0.5842], ["N", 0.1751, 0.0515, 0.8675], ["N", 0.175, 0.3651, 0.7452], ["N", 0.5731, 0.9513, 0.8421], ["N", 0.4745, 0.7551, 0.7855], ["Si", 0.1037, 0.8792, 0.7671], ["N", 0.3732, 0.7162, 0.6062], ["Si", 0.93, 0.2634, 0.4793], ["N", 0.1222, 0.5719, 0.8986], ["N", 0.5159, 0.849, 0.9441], ["N", 0.5709, 0.5676, 0.6947], ["Si", 0.6955, 0.6515, 0.6879]]}, "definitions": "The barrier for holes is the channel's valence edge less the insulator's, and that for electrons is the insulator's conduction edge less the channel's. By our own rule, the glass's valence edge passes over one filled level for every 20 anions, which in oxides usually puts it 0.2 to 0.7 eV under the highest, and with nitrogen can put it further. Its conduction edge passes over up to as many empty levels that are spread over fewer than ten atoms.", "notes_on_the_results": {"why_null": "Most of this design's stacks have no gap, so charge can cross their interfaces and pin the line-up. The mean barriers are left null, as are those of each stack with no gap."}, "run_times": ["r²SCAN and HSE06 on the channel's crystal in our DFT code (8 atoms): 41 s on 16 vCPUs (AMD EPYC).", "melt, quench and vibrations of the glass with PET-MAD, 6 runs (133 atoms): 1,193 to 2,616 s each on 4 vCPUs (AMD EPYC, Intel Xeon).", "r²SCAN relaxation of the glass in our DFT code, 4 runs (133 atoms): 79 to 290 s each on 16 vCPUs (AMD EPYC, Intel Xeon).", "levels of the glass in our DFT code, once with HSE06 and twice with dielectric-dependent PBE0, 4 runs (133 atoms): 159 to 554 s each on 16 vCPUs (AMD EPYC).", "r²SCAN relaxation of the glass in our DFT code, with no result, 2 runs: 426 to 489 s each on 16 vCPUs (AMD EPYC, Intel Xeon).", "melt and quench of the insulator on the channel with PET-MAD, 10 runs (271 atoms): 537 to 2,436 s each on 16 vCPUs (AMD EPYC, Intel Xeon).", "r²SCAN relaxation of the stack in our DFT code, 10 runs (271 atoms): 208 to 810 s each on 16 vCPUs (Intel Xeon)."]}